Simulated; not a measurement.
{"formula": "Ni3In2Sn", "space_group": "P6/mmm", "property": "Mössbauer parameters", "of": {"nucleus": "119Sn"}, "method": {"name": "r²SCAN", "program": "dft", "known_error": "In our tests its isomer shifts missed 27 measured ones by 0.12 mm/s on average, and its splittings were typically a quarter off, and too large for tin(II)."}, "notes": ["The parameters are for atoms at rest. Velocities are for the γ ray of 23.87 keV. The splitting has the sign of eQVzz, for the excited level's tabulated quadrupole moment Q of −132 mb (Stone, IAEA, INDC(NDS)-0833, 2021).", "The isomer shift is against CaSnO₃ or SnO₂, from the density at the nucleus by a straight line that is fitted to the measured shifts of 27 sites. How well it ranks similar crystals hasn't been tested.", "Spin–orbit coupling is left out, which can move the gradients at and beside In and Sn. In our tests it moved some heavy elements' by next to nothing, and Bi's in Bi₂Se₃ by over half."], "structure": {"cell": {"a": 5.173, "c": 4.394}, "sites": [["Ni", "3f", 0.5, 0, 0], ["In", "2d", "1/3", "2/3", 0.5], ["Sn", "1a", 0, 0, 0]], "relaxed_in": "r²SCAN", "starting_structure": "a calculated one, made by putting other elements into a structure from the Materials Project or the Crystallography Open Database and relaxing it with the learned potential PET-OMat"}, "values": {"sites": {"Sn": {"isomer_shift_mm_per_s": 1.99, "quadrupole_splitting_mm_per_s": -3.37, "Vzz_1e21_V_per_m2": 40.7, "asymmetry": 0, "Vzz_axis": "along c"}}}, "ground_state": {"method": "r²SCAN", "program": "dft", "energy_above_hull_meV_per_atom": 21, "magnetic_order": "none"}, "notes_on_the_results": {"notes": ["By Löwdin's projections, Sn's valence shell holds 1.53 s and 2.58 p electrons, of which the p orbital along the axis of Vzz holds 0.58 electrons, and the two across it 1.00 each on average. These counts move charge from anions to cations, so they compare only between sites with like neighbours, and to about 0.03 electron. In our tests such counts followed large changes of a gradient, but not always those of about 10%. In a few test crystals an s electron was worth about +3.6 mm/s of shift, and a p electron −0.4.", "The remaining notes are on the crystal's structure and ground state.", "Another structure of this formula, one from our own calculations in space group Pmma, lies 21 meV per atom below the crystal."]}, "run_times": {"this_property": ["r²SCAN single point with electric field gradients, 2 runs (6 atoms): 19 s (2,160 k-points) and 31 s (4,864 k-points) on 4 vCPUs (AMD EPYC).", "r²SCAN single point (6 atoms, 1,100 k-points): 21 s on 4 vCPUs (AMD EPYC).", "Together these used 4.7 vCPU-minutes."]}}